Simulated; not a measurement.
{"series": "Quadrupole couplings: pairs of H in oxygen vacancies in amorphous In–Ga–Zn oxides with Ga:Zn = 1:1", "what_changes": "In's share of the cations, and the rate of cooling where the members' names differ in it", "about": "These values are gathered from the members' own records, and the series may have further members that aren't given here. A pair of members is compared in the methods that have both. The methods disagree on it if two put it in opposite orders, each by more than any stated margin, and it's otherwise too close to tell if one is within that margin. Signs are counted likewise. A percentage is null where the mean size is within the margin. Agreement between methods doesn't show that they're right.", "quantities": [{"quantity": "the mean over a film of the size of ²H's C_Q at a hydroxyl's H at charge +2, in MHz", "methods_and_checks": ["Plane-wave PAW DFT in VASP 6.6.1, with the potentials In_d, Ga_d_GW, Zn, O and H, at 450 eV, in a periodic amorphous cell of about 72 metal atoms, made self-consistent at the one k-point (¼, ¼, ¼). Each run begins with a rough one in PBEsol, which in a charged cell gives a BRMIX warning, as it starts from neutral atoms. Every run is a single point at a structure that r²SCAN relaxed in our DFT code, in a cell that a learned potential had quenched. A defect's structure is a minimum from a search about one site. It needn't be the lowest there, nor its charge the stable one. The cell has one defect for about 100 O, and a uniform background cancels any charge. Its O are matched to the perfect film's by the least movement, which also names any vacant site, and a distance from the defect is from the nearest of that site and its H. r²SCAN and LAK are meta-GGAs, and HSE06 is a screened hybrid. A quadrupole coupling, as NMR sees it, is C_Q = eQV_zz/h, where V_zz is the largest principal value in size of the electric field gradient at the nucleus, with the atoms at rest and no spin. η is that tensor's asymmetry, from 0 to 1, and near 1 the sign of C_Q means little. Q is 2.85783 for ²H, −25.58 for ¹⁷O, 772 for ¹¹⁵In, 107 for ⁷¹Ga and 122 for ⁶⁷Zn, in mb (Pyykkö, Mol. Phys. 116, 1328, 2018), the last good to 8%. The cores are frozen, so their polarisation is left out. The atoms described are any H, any hydroxyl's O, the nearest metal to any H on metal and, where electrons are trapped, the nearby metal or pair of metals whose spheres gain most s electrons in r²SCAN. Beside an H, those must also match the metals that hold the electrons in our DFT code. If that leaves no O or no metal, the most changed one is added, which is that within 4 Å whose 1s level the defect moves most, up or down. In, Ga and Zn count as bonded to O within 2.65, 2.35 and 2.5 Å, and to H within 2.45, 2.2 and 2.25, and H to O within 1.3. Against PySCF's r²SCAN with all electrons in 11 small molecules, the gradients at In, Ga and Zn were on average 10 to 12% too small with the usual potentials, and 2 to 4% with semicore ones, which free the next s and p shells. With either they were about 4% too small at O, and 3% too large at H. In four cells of amorphous InGaZnO₄, semicore potentials raised In's by 10%, Ga's by 9% and Zn's by 4%. No value here is corrected for that. In five defects' cells with the usual potentials, a cutoff of 600 eV or four k-points moved an element's in r²SCAN by under 1% on average. No larger cell was tried, and no second code has repeated a film. Against seven measured couplings of Zn, Ga and O in crystalline oxides and hydroxides, r²SCAN's median miss was 20%, which misses our bar of 15%, LAK's 20% and HSE06's 18%. r²SCAN's were 20 to 26% too small at three Ga, 43% at the one Zn, and up to 17% too large at three O. With semicore potentials, which we tried afterwards, its median miss was 18%. We found none at In or H, or in a film. Sites with no such form, which can be most of them, give no value. Two sites that lead to one form count once, and a quantity is over those that have it in all its methods. The methods share their atoms, so they can agree on a difference that is only the sample's scatter."], "members": [{"member": "In:Ga:Zn = 0:1:1, cooled at 10 K/ps", "note": "Over 8 values, with a standard error of about 0.006. In 2, the form leaves a lasting rearrangement of the film.", "r²SCAN": 0.269, "LAK": 0.269, "HSE06": 0.27}, {"member": "In:Ga:Zn = 1:1:1, cooled at 10 K/ps", "note": "Over 15 values, with a standard error of about 0.017. In 2, the form leaves a lasting rearrangement of the film. In 1, the form relaxes to another structure in HSE06.", "r²SCAN": 0.219, "LAK": 0.217, "HSE06": 0.22}, {"member": "In:Ga:Zn = 2:1:1, cooled at 10 K/ps", "note": "Over 8 values, with a standard error of about 0.015. In 1, the form leaves a lasting rearrangement of the film.", "r²SCAN": 0.239, "LAK": 0.238, "HSE06": 0.24}, {"member": "In:Ga:Zn = 3:1:1, cooled at 10 K/ps", "note": "Over 8 values, with a standard error of about 0.011. In 1, the form leaves a lasting rearrangement of the film.", "r²SCAN": 0.244, "LAK": 0.242, "HSE06": 0.245}, {"member": "In:Ga:Zn = 4:1:1, cooled at 10 K/ps", "note": "Over 7 values, with a standard error of about 0.019. In 1, the form leaves a lasting rearrangement of the film. In 1, the form relaxes to another structure in HSE06.", "r²SCAN": 0.234, "LAK": 0.233, "HSE06": 0.235}, {"member": "In:Ga:Zn = 10:1:1, cooled at 30 K/ps", "note": "Over 7 values, with a standard error of about 0.025. In 1, the form leaves a lasting rearrangement of the film.", "r²SCAN": 0.25, "LAK": 0.249, "HSE06": 0.251}], "agreement": {"margin": 0.035, "all methods": {"on_each_member's_sign": {"agree": 6, "disagree": 0}, "on_each_pair's_order": {"agree": 1, "disagree": 0, "too_close_to_tell": 14}}, "LAK against r²SCAN": {"on_each_member's_sign": {"agree": 6, "disagree": 0}, "on_each_pair's_order": {"agree": 1, "disagree": 0, "too_close_to_tell": 14}, "mean_difference": -0.00117, "mean_absolute_difference_as_percent_of_the_mean_size": 0.5, "mean_absolute_difference_in_changes_between_members_as_percent_of_their_mean_size": null}, "HSE06 against r²SCAN": {"on_each_member's_sign": {"agree": 6, "disagree": 0}, "on_each_pair's_order": {"agree": 1, "disagree": 0, "too_close_to_tell": 14}, "mean_difference": 0.001, "mean_absolute_difference_as_percent_of_the_mean_size": 0.4, "mean_absolute_difference_in_changes_between_members_as_percent_of_their_mean_size": null}}}, {"quantity": "the mean over a film of the size of ²H's C_Q at an H on metal at charge +2, in MHz", "methods_and_checks": ["Plane-wave PAW DFT in VASP 6.6.1, with the potentials In_d, Ga_d_GW, Zn, O and H, at 450 eV, in a periodic amorphous cell of about 72 metal atoms, made self-consistent at the one k-point (¼, ¼, ¼). Each run begins with a rough one in PBEsol, which in a charged cell gives a BRMIX warning, as it starts from neutral atoms. Every run is a single point at a structure that r²SCAN relaxed in our DFT code, in a cell that a learned potential had quenched. A defect's structure is a minimum from a search about one site. It needn't be the lowest there, nor its charge the stable one. The cell has one defect for about 100 O, and a uniform background cancels any charge. Its O are matched to the perfect film's by the least movement, which also names any vacant site, and a distance from the defect is from the nearest of that site and its H. r²SCAN and LAK are meta-GGAs, and HSE06 is a screened hybrid. A quadrupole coupling, as NMR sees it, is C_Q = eQV_zz/h, where V_zz is the largest principal value in size of the electric field gradient at the nucleus, with the atoms at rest and no spin. η is that tensor's asymmetry, from 0 to 1, and near 1 the sign of C_Q means little. Q is 2.85783 for ²H, −25.58 for ¹⁷O, 772 for ¹¹⁵In, 107 for ⁷¹Ga and 122 for ⁶⁷Zn, in mb (Pyykkö, Mol. Phys. 116, 1328, 2018), the last good to 8%. The cores are frozen, so their polarisation is left out. The atoms described are any H, any hydroxyl's O, the nearest metal to any H on metal and, where electrons are trapped, the nearby metal or pair of metals whose spheres gain most s electrons in r²SCAN. Beside an H, those must also match the metals that hold the electrons in our DFT code. If that leaves no O or no metal, the most changed one is added, which is that within 4 Å whose 1s level the defect moves most, up or down. In, Ga and Zn count as bonded to O within 2.65, 2.35 and 2.5 Å, and to H within 2.45, 2.2 and 2.25, and H to O within 1.3. Against PySCF's r²SCAN with all electrons in 11 small molecules, the gradients at In, Ga and Zn were on average 10 to 12% too small with the usual potentials, and 2 to 4% with semicore ones, which free the next s and p shells. With either they were about 4% too small at O, and 3% too large at H. In four cells of amorphous InGaZnO₄, semicore potentials raised In's by 10%, Ga's by 9% and Zn's by 4%. No value here is corrected for that. In five defects' cells with the usual potentials, a cutoff of 600 eV or four k-points moved an element's in r²SCAN by under 1% on average. No larger cell was tried, and no second code has repeated a film. Against seven measured couplings of Zn, Ga and O in crystalline oxides and hydroxides, r²SCAN's median miss was 20%, which misses our bar of 15%, LAK's 20% and HSE06's 18%. r²SCAN's were 20 to 26% too small at three Ga, 43% at the one Zn, and up to 17% too large at three O. With semicore potentials, which we tried afterwards, its median miss was 18%. We found none at In or H, or in a film. Sites with no such form, which can be most of them, give no value. Two sites that lead to one form count once, and a quantity is over those that have it in all its methods. The methods share their atoms, so they can agree on a difference that is only the sample's scatter."], "members": [{"member": "In:Ga:Zn = 0:1:1, cooled at 10 K/ps", "note": "Over 8 values, with a standard error of about 0.006. In 2, the form leaves a lasting rearrangement of the film.", "r²SCAN": 0.074, "LAK": 0.077, "HSE06": 0.077}, {"member": "In:Ga:Zn = 1:1:1, cooled at 10 K/ps", "note": "Over 15 values, with a standard error of about 0.003. In 2, the form leaves a lasting rearrangement of the film. In 1, the form relaxes to another structure in HSE06.", "r²SCAN": 0.053, "LAK": 0.055, "HSE06": 0.055}, {"member": "In:Ga:Zn = 2:1:1, cooled at 10 K/ps", "note": "Over 8 values, with a standard error of about 0.009. In 1, the form leaves a lasting rearrangement of the film.", "r²SCAN": 0.049, "LAK": 0.05, "HSE06": 0.05}, {"member": "In:Ga:Zn = 3:1:1, cooled at 10 K/ps", "note": "Over 8 values, with a standard error of about 0.006. In 1, the form leaves a lasting rearrangement of the film.", "r²SCAN": 0.053, "LAK": 0.055, "HSE06": 0.054}, {"member": "In:Ga:Zn = 4:1:1, cooled at 10 K/ps", "note": "Over 7 values, with a standard error of about 0.004. In 1, the form leaves a lasting rearrangement of the film. In 1, the form relaxes to another structure in HSE06.", "r²SCAN": 0.029, "LAK": 0.031, "HSE06": 0.03}, {"member": "In:Ga:Zn = 10:1:1, cooled at 30 K/ps", "note": "Over 7 values, with a standard error of about 0.008. In 1, the form leaves a lasting rearrangement of the film.", "r²SCAN": 0.053, "LAK": 0.056, "HSE06": 0.055}], "agreement": {"margin": 0.012, "all methods": {"on_each_member's_sign": {"agree": 6, "disagree": 0}, "on_each_pair's_order": {"agree": 9, "disagree": 0, "too_close_to_tell": 6}}, "LAK against r²SCAN": {"on_each_member's_sign": {"agree": 6, "disagree": 0}, "on_each_pair's_order": {"agree": 9, "disagree": 0, "too_close_to_tell": 6}, "mean_difference": 0.00217, "mean_absolute_difference_as_percent_of_the_mean_size": 4.2, "mean_absolute_difference_in_changes_between_members_as_percent_of_their_mean_size": 5.5}, "HSE06 against r²SCAN": {"on_each_member's_sign": {"agree": 6, "disagree": 0}, "on_each_pair's_order": {"agree": 9, "disagree": 0, "too_close_to_tell": 6}, "mean_difference": 0.00167, "mean_absolute_difference_as_percent_of_the_mean_size": 3.2, "mean_absolute_difference_in_changes_between_members_as_percent_of_their_mean_size": 5.9}}}, {"quantity": "the mean over a film of the size of ²H's C_Q at an H on metal at charge 0, in MHz", "methods_and_checks": ["Plane-wave PAW DFT in VASP 6.6.1, with the potentials In_d, Ga_d_GW, Zn, O and H, at 450 eV, in a periodic amorphous cell of about 72 metal atoms, made self-consistent at the one k-point (¼, ¼, ¼). Each run begins with a rough one in PBEsol, which in a charged cell gives a BRMIX warning, as it starts from neutral atoms. Every run is a single point at a structure that r²SCAN relaxed in our DFT code, in a cell that a learned potential had quenched. A defect's structure is a minimum from a search about one site. It needn't be the lowest there, nor its charge the stable one. The cell has one defect for about 100 O, and a uniform background cancels any charge. Its O are matched to the perfect film's by the least movement, which also names any vacant site, and a distance from the defect is from the nearest of that site and its H. r²SCAN and LAK are meta-GGAs, and HSE06 is a screened hybrid. A quadrupole coupling, as NMR sees it, is C_Q = eQV_zz/h, where V_zz is the largest principal value in size of the electric field gradient at the nucleus, with the atoms at rest and no spin. η is that tensor's asymmetry, from 0 to 1, and near 1 the sign of C_Q means little. Q is 2.85783 for ²H, −25.58 for ¹⁷O, 772 for ¹¹⁵In, 107 for ⁷¹Ga and 122 for ⁶⁷Zn, in mb (Pyykkö, Mol. Phys. 116, 1328, 2018), the last good to 8%. The cores are frozen, so their polarisation is left out. The atoms described are any H, any hydroxyl's O, the nearest metal to any H on metal and, where electrons are trapped, the nearby metal or pair of metals whose spheres gain most s electrons in r²SCAN. Beside an H, those must also match the metals that hold the electrons in our DFT code. If that leaves no O or no metal, the most changed one is added, which is that within 4 Å whose 1s level the defect moves most, up or down. In, Ga and Zn count as bonded to O within 2.65, 2.35 and 2.5 Å, and to H within 2.45, 2.2 and 2.25, and H to O within 1.3. Against PySCF's r²SCAN with all electrons in 11 small molecules, the gradients at In, Ga and Zn were on average 10 to 12% too small with the usual potentials, and 2 to 4% with semicore ones, which free the next s and p shells. With either they were about 4% too small at O, and 3% too large at H. In four cells of amorphous InGaZnO₄, semicore potentials raised In's by 10%, Ga's by 9% and Zn's by 4%. No value here is corrected for that. In five defects' cells with the usual potentials, a cutoff of 600 eV or four k-points moved an element's in r²SCAN by under 1% on average. No larger cell was tried, and no second code has repeated a film. Against seven measured couplings of Zn, Ga and O in crystalline oxides and hydroxides, r²SCAN's median miss was 20%, which misses our bar of 15%, LAK's 20% and HSE06's 18%. r²SCAN's were 20 to 26% too small at three Ga, 43% at the one Zn, and up to 17% too large at three O. With semicore potentials, which we tried afterwards, its median miss was 18%. We found none at In or H, or in a film. Sites with no such form, which can be most of them, give no value. Two sites that lead to one form count once, and a quantity is over those that have it in all its methods. The methods share their atoms, so they can agree on a difference that is only the sample's scatter."], "members": [{"member": "In:Ga:Zn = 0:1:1, cooled at 10 K/ps", "note": "Over 16 values, with a standard error of about 0.005. In 6, the form leaves a lasting rearrangement of the film.", "r²SCAN": 0.071, "LAK": 0.074, "HSE06": 0.073}, {"member": "In:Ga:Zn = 1:1:1, cooled at 10 K/ps", "note": "Over 30 values, with a standard error of about 0.004. In 12, the form leaves a lasting rearrangement of the film. In 2, the form relaxes to another structure in HSE06.", "r²SCAN": 0.063, "LAK": 0.065, "HSE06": 0.065}, {"member": "In:Ga:Zn = 2:1:1, cooled at 10 K/ps", "note": "Over 16 values, with a standard error of about 0.005. In 4, the form leaves a lasting rearrangement of the film.", "r²SCAN": 0.059, "LAK": 0.061, "HSE06": 0.06}, {"member": "In:Ga:Zn = 3:1:1, cooled at 10 K/ps", "note": "Over 16 values, with a standard error of about 0.003. In 2, the form relaxes to another structure in HSE06. In 2, the form leaves a lasting rearrangement of the film.", "r²SCAN": 0.064, "LAK": 0.067, "HSE06": 0.067}, {"member": "In:Ga:Zn = 4:1:1, cooled at 10 K/ps", "note": "Over 14 values, with a standard error of about 0.005. In 4, the form leaves a lasting rearrangement of the film.", "r²SCAN": 0.051, "LAK": 0.053, "HSE06": 0.053}, {"member": "In:Ga:Zn = 10:1:1, cooled at 30 K/ps", "note": "Over 14 values, with a standard error of about 0.005. In 4, the form leaves a lasting rearrangement of the film.", "r²SCAN": 0.056, "LAK": 0.059, "HSE06": 0.058}], "agreement": {"margin": 0.008, "all methods": {"on_each_member's_sign": {"agree": 6, "disagree": 0}, "on_each_pair's_order": {"agree": 5, "disagree": 0, "too_close_to_tell": 10}}, "LAK against r²SCAN": {"on_each_member's_sign": {"agree": 6, "disagree": 0}, "on_each_pair's_order": {"agree": 5, "disagree": 0, "too_close_to_tell": 10}, "mean_difference": 0.0025, "mean_absolute_difference_as_percent_of_the_mean_size": 4.1, "mean_absolute_difference_in_changes_between_members_as_percent_of_their_mean_size": 7.0}, "HSE06 against r²SCAN": {"on_each_member's_sign": {"agree": 6, "disagree": 0}, "on_each_pair's_order": {"agree": 5, "disagree": 0, "too_close_to_tell": 10}, "mean_difference": 0.002, "mean_absolute_difference_as_percent_of_the_mean_size": 3.3, "mean_absolute_difference_in_changes_between_members_as_percent_of_their_mean_size": 7.8}}}, {"quantity": "the mean over a film of the size of ¹⁷O's C_Q at a hydroxyl's O at charge +2, in MHz", "methods_and_checks": ["Plane-wave PAW DFT in VASP 6.6.1, with the potentials In_d, Ga_d_GW, Zn, O and H, at 450 eV, in a periodic amorphous cell of about 72 metal atoms, made self-consistent at the one k-point (¼, ¼, ¼). Each run begins with a rough one in PBEsol, which in a charged cell gives a BRMIX warning, as it starts from neutral atoms. Every run is a single point at a structure that r²SCAN relaxed in our DFT code, in a cell that a learned potential had quenched. A defect's structure is a minimum from a search about one site. It needn't be the lowest there, nor its charge the stable one. The cell has one defect for about 100 O, and a uniform background cancels any charge. Its O are matched to the perfect film's by the least movement, which also names any vacant site, and a distance from the defect is from the nearest of that site and its H. r²SCAN and LAK are meta-GGAs, and HSE06 is a screened hybrid. A quadrupole coupling, as NMR sees it, is C_Q = eQV_zz/h, where V_zz is the largest principal value in size of the electric field gradient at the nucleus, with the atoms at rest and no spin. η is that tensor's asymmetry, from 0 to 1, and near 1 the sign of C_Q means little. Q is 2.85783 for ²H, −25.58 for ¹⁷O, 772 for ¹¹⁵In, 107 for ⁷¹Ga and 122 for ⁶⁷Zn, in mb (Pyykkö, Mol. Phys. 116, 1328, 2018), the last good to 8%. The cores are frozen, so their polarisation is left out. The atoms described are any H, any hydroxyl's O, the nearest metal to any H on metal and, where electrons are trapped, the nearby metal or pair of metals whose spheres gain most s electrons in r²SCAN. Beside an H, those must also match the metals that hold the electrons in our DFT code. If that leaves no O or no metal, the most changed one is added, which is that within 4 Å whose 1s level the defect moves most, up or down. In, Ga and Zn count as bonded to O within 2.65, 2.35 and 2.5 Å, and to H within 2.45, 2.2 and 2.25, and H to O within 1.3. Against PySCF's r²SCAN with all electrons in 11 small molecules, the gradients at In, Ga and Zn were on average 10 to 12% too small with the usual potentials, and 2 to 4% with semicore ones, which free the next s and p shells. With either they were about 4% too small at O, and 3% too large at H. In four cells of amorphous InGaZnO₄, semicore potentials raised In's by 10%, Ga's by 9% and Zn's by 4%. No value here is corrected for that. In five defects' cells with the usual potentials, a cutoff of 600 eV or four k-points moved an element's in r²SCAN by under 1% on average. No larger cell was tried, and no second code has repeated a film. Against seven measured couplings of Zn, Ga and O in crystalline oxides and hydroxides, r²SCAN's median miss was 20%, which misses our bar of 15%, LAK's 20% and HSE06's 18%. r²SCAN's were 20 to 26% too small at three Ga, 43% at the one Zn, and up to 17% too large at three O. With semicore potentials, which we tried afterwards, its median miss was 18%. We found none at In or H, or in a film. Sites with no such form, which can be most of them, give no value. Two sites that lead to one form count once, and a quantity is over those that have it in all its methods. The methods share their atoms, so they can agree on a difference that is only the sample's scatter."], "members": [{"member": "In:Ga:Zn = 0:1:1, cooled at 10 K/ps", "note": "Over 8 values, with a standard error of about 0.34. In 2, the form leaves a lasting rearrangement of the film.", "r²SCAN": 6.42, "LAK": 6.42, "HSE06": 6.54}, {"member": "In:Ga:Zn = 1:1:1, cooled at 10 K/ps", "note": "Over 15 values, with a standard error of about 0.24. In 2, the form leaves a lasting rearrangement of the film. In 1, the form relaxes to another structure in HSE06.", "r²SCAN": 5.52, "LAK": 5.63, "HSE06": 5.6}, {"member": "In:Ga:Zn = 2:1:1, cooled at 10 K/ps", "note": "Over 8 values, with a standard error of about 0.27. In 1, the form leaves a lasting rearrangement of the film.", "r²SCAN": 5.88, "LAK": 6.08, "HSE06": 5.9}, {"member": "In:Ga:Zn = 3:1:1, cooled at 10 K/ps", "note": "Over 8 values, with a standard error of about 0.32. In 1, the form leaves a lasting rearrangement of the film.", "r²SCAN": 5.34, "LAK": 5.53, "HSE06": 5.4}, {"member": "In:Ga:Zn = 4:1:1, cooled at 10 K/ps", "note": "Over 7 values, with a standard error of about 0.37. In 1, the form leaves a lasting rearrangement of the film. In 1, the form relaxes to another structure in HSE06.", "r²SCAN": 5.28, "LAK": 5.51, "HSE06": 5.29}, {"member": "In:Ga:Zn = 10:1:1, cooled at 30 K/ps", "note": "Over 7 values, with a standard error of about 0.60. In 1, the form leaves a lasting rearrangement of the film.", "r²SCAN": 5.71, "LAK": 5.96, "HSE06": 5.71}], "agreement": {"margin": 0.85, "all methods": {"on_each_member's_sign": {"agree": 6, "disagree": 0}, "on_each_pair's_order": {"agree": 2, "disagree": 0, "too_close_to_tell": 13}}, "LAK against r²SCAN": {"on_each_member's_sign": {"agree": 6, "disagree": 0}, "on_each_pair's_order": {"agree": 2, "disagree": 0, "too_close_to_tell": 13}, "mean_difference": 0.163, "mean_absolute_difference_as_percent_of_the_mean_size": 2.9, "mean_absolute_difference_in_changes_between_members_as_percent_of_their_mean_size": null}, "HSE06 against r²SCAN": {"on_each_member's_sign": {"agree": 6, "disagree": 0}, "on_each_pair's_order": {"agree": 3, "disagree": 0, "too_close_to_tell": 12}, "mean_difference": 0.0483, "mean_absolute_difference_as_percent_of_the_mean_size": 0.8, "mean_absolute_difference_in_changes_between_members_as_percent_of_their_mean_size": null}}}, {"quantity": "the mean over a film of the size of ¹⁷O's C_Q at the most changed O within 4 Å at charge 0, in MHz", "methods_and_checks": ["Plane-wave PAW DFT in VASP 6.6.1, with the potentials In_d, Ga_d_GW, Zn, O and H, at 450 eV, in a periodic amorphous cell of about 72 metal atoms, made self-consistent at the one k-point (¼, ¼, ¼). Each run begins with a rough one in PBEsol, which in a charged cell gives a BRMIX warning, as it starts from neutral atoms. Every run is a single point at a structure that r²SCAN relaxed in our DFT code, in a cell that a learned potential had quenched. A defect's structure is a minimum from a search about one site. It needn't be the lowest there, nor its charge the stable one. The cell has one defect for about 100 O, and a uniform background cancels any charge. Its O are matched to the perfect film's by the least movement, which also names any vacant site, and a distance from the defect is from the nearest of that site and its H. r²SCAN and LAK are meta-GGAs, and HSE06 is a screened hybrid. A quadrupole coupling, as NMR sees it, is C_Q = eQV_zz/h, where V_zz is the largest principal value in size of the electric field gradient at the nucleus, with the atoms at rest and no spin. η is that tensor's asymmetry, from 0 to 1, and near 1 the sign of C_Q means little. Q is 2.85783 for ²H, −25.58 for ¹⁷O, 772 for ¹¹⁵In, 107 for ⁷¹Ga and 122 for ⁶⁷Zn, in mb (Pyykkö, Mol. Phys. 116, 1328, 2018), the last good to 8%. The cores are frozen, so their polarisation is left out. The atoms described are any H, any hydroxyl's O, the nearest metal to any H on metal and, where electrons are trapped, the nearby metal or pair of metals whose spheres gain most s electrons in r²SCAN. Beside an H, those must also match the metals that hold the electrons in our DFT code. If that leaves no O or no metal, the most changed one is added, which is that within 4 Å whose 1s level the defect moves most, up or down. In, Ga and Zn count as bonded to O within 2.65, 2.35 and 2.5 Å, and to H within 2.45, 2.2 and 2.25, and H to O within 1.3. Against PySCF's r²SCAN with all electrons in 11 small molecules, the gradients at In, Ga and Zn were on average 10 to 12% too small with the usual potentials, and 2 to 4% with semicore ones, which free the next s and p shells. With either they were about 4% too small at O, and 3% too large at H. In four cells of amorphous InGaZnO₄, semicore potentials raised In's by 10%, Ga's by 9% and Zn's by 4%. No value here is corrected for that. In five defects' cells with the usual potentials, a cutoff of 600 eV or four k-points moved an element's in r²SCAN by under 1% on average. No larger cell was tried, and no second code has repeated a film. Against seven measured couplings of Zn, Ga and O in crystalline oxides and hydroxides, r²SCAN's median miss was 20%, which misses our bar of 15%, LAK's 20% and HSE06's 18%. r²SCAN's were 20 to 26% too small at three Ga, 43% at the one Zn, and up to 17% too large at three O. With semicore potentials, which we tried afterwards, its median miss was 18%. We found none at In or H, or in a film. Sites with no such form, which can be most of them, give no value. Two sites that lead to one form count once, and a quantity is over those that have it in all its methods. The methods share their atoms, so they can agree on a difference that is only the sample's scatter."], "members": [{"member": "In:Ga:Zn = 0:1:1, cooled at 10 K/ps", "note": "Over 8 values, with a standard error of about 0.37. In 3, the form leaves a lasting rearrangement of the film.", "r²SCAN": 4.79, "LAK": 4.48, "HSE06": 4.95}, {"member": "In:Ga:Zn = 1:1:1, cooled at 10 K/ps", "note": "Over 15 values, with a standard error of about 0.28. In 6, the form leaves a lasting rearrangement of the film. In 1, the form relaxes to another structure in HSE06.", "r²SCAN": 3.97, "LAK": 3.73, "HSE06": 4.12}, {"member": "In:Ga:Zn = 2:1:1, cooled at 10 K/ps", "note": "Over 8 values, with a standard error of about 0.34. In 2, the form leaves a lasting rearrangement of the film.", "r²SCAN": 2.66, "LAK": 2.52, "HSE06": 2.78}, {"member": "In:Ga:Zn = 3:1:1, cooled at 10 K/ps", "note": "Over 8 values, with a standard error of about 0.43. In 1, the form relaxes to another structure in HSE06. In 1, the form leaves a lasting rearrangement of the film.", "r²SCAN": 3.66, "LAK": 3.45, "HSE06": 3.82}, {"member": "In:Ga:Zn = 4:1:1, cooled at 10 K/ps", "note": "Over 7 values, with a standard error of about 0.43. In 2, the form leaves a lasting rearrangement of the film.", "r²SCAN": 3.82, "LAK": 3.51, "HSE06": 4.02}, {"member": "In:Ga:Zn = 10:1:1, cooled at 30 K/ps", "note": "Over 7 values, with a standard error of about 0.64. In 2, the form leaves a lasting rearrangement of the film.", "r²SCAN": 3.26, "LAK": 3.04, "HSE06": 3.42}], "agreement": {"margin": 0.91, "all methods": {"on_each_member's_sign": {"agree": 6, "disagree": 0}, "on_each_pair's_order": {"agree": 7, "disagree": 0, "too_close_to_tell": 8}}, "LAK against r²SCAN": {"on_each_member's_sign": {"agree": 6, "disagree": 0}, "on_each_pair's_order": {"agree": 7, "disagree": 0, "too_close_to_tell": 8}, "mean_difference": -0.238, "mean_absolute_difference_as_percent_of_the_mean_size": 6.5, "mean_absolute_difference_in_changes_between_members_as_percent_of_their_mean_size": null}, "HSE06 against r²SCAN": {"on_each_member's_sign": {"agree": 6, "disagree": 0}, "on_each_pair's_order": {"agree": 7, "disagree": 0, "too_close_to_tell": 8}, "mean_difference": 0.158, "mean_absolute_difference_as_percent_of_the_mean_size": 4.3, "mean_absolute_difference_in_changes_between_members_as_percent_of_their_mean_size": null}}}, {"quantity": "the mean over a film of the size of ⁶⁷Zn's C_Q at the nearest metal to an H on metal at charge 0, in MHz", "methods_and_checks": ["Plane-wave PAW DFT in VASP 6.6.1, with the potentials In_d, Ga_d_GW, Zn, O and H, at 450 eV, in a periodic amorphous cell of about 72 metal atoms, made self-consistent at the one k-point (¼, ¼, ¼). Each run begins with a rough one in PBEsol, which in a charged cell gives a BRMIX warning, as it starts from neutral atoms. Every run is a single point at a structure that r²SCAN relaxed in our DFT code, in a cell that a learned potential had quenched. A defect's structure is a minimum from a search about one site. It needn't be the lowest there, nor its charge the stable one. The cell has one defect for about 100 O, and a uniform background cancels any charge. Its O are matched to the perfect film's by the least movement, which also names any vacant site, and a distance from the defect is from the nearest of that site and its H. r²SCAN and LAK are meta-GGAs, and HSE06 is a screened hybrid. A quadrupole coupling, as NMR sees it, is C_Q = eQV_zz/h, where V_zz is the largest principal value in size of the electric field gradient at the nucleus, with the atoms at rest and no spin. η is that tensor's asymmetry, from 0 to 1, and near 1 the sign of C_Q means little. Q is 2.85783 for ²H, −25.58 for ¹⁷O, 772 for ¹¹⁵In, 107 for ⁷¹Ga and 122 for ⁶⁷Zn, in mb (Pyykkö, Mol. Phys. 116, 1328, 2018), the last good to 8%. The cores are frozen, so their polarisation is left out. The atoms described are any H, any hydroxyl's O, the nearest metal to any H on metal and, where electrons are trapped, the nearby metal or pair of metals whose spheres gain most s electrons in r²SCAN. Beside an H, those must also match the metals that hold the electrons in our DFT code. If that leaves no O or no metal, the most changed one is added, which is that within 4 Å whose 1s level the defect moves most, up or down. In, Ga and Zn count as bonded to O within 2.65, 2.35 and 2.5 Å, and to H within 2.45, 2.2 and 2.25, and H to O within 1.3. Against PySCF's r²SCAN with all electrons in 11 small molecules, the gradients at In, Ga and Zn were on average 10 to 12% too small with the usual potentials, and 2 to 4% with semicore ones, which free the next s and p shells. With either they were about 4% too small at O, and 3% too large at H. In four cells of amorphous InGaZnO₄, semicore potentials raised In's by 10%, Ga's by 9% and Zn's by 4%. No value here is corrected for that. In five defects' cells with the usual potentials, a cutoff of 600 eV or four k-points moved an element's in r²SCAN by under 1% on average. No larger cell was tried, and no second code has repeated a film. Against seven measured couplings of Zn, Ga and O in crystalline oxides and hydroxides, r²SCAN's median miss was 20%, which misses our bar of 15%, LAK's 20% and HSE06's 18%. r²SCAN's were 20 to 26% too small at three Ga, 43% at the one Zn, and up to 17% too large at three O. With semicore potentials, which we tried afterwards, its median miss was 18%. We found none at In or H, or in a film. Sites with no such form, which can be most of them, give no value. Two sites that lead to one form count once, and a quantity is over those that have it in all its methods. The methods share their atoms, so they can agree on a difference that is only the sample's scatter."], "members": [{"member": "In:Ga:Zn = 0:1:1, cooled at 10 K/ps", "note": "Over 7 values, with a standard error of about 2.3. In 2, the form leaves a lasting rearrangement of the film.", "r²SCAN": 19.5, "LAK": 19.8, "HSE06": 20.1}, {"member": "In:Ga:Zn = 1:1:1, cooled at 10 K/ps", "note": "Over 14 values, with a standard error of about 1.9. In 5, the form leaves a lasting rearrangement of the film. In 2, the form relaxes to another structure in HSE06.", "r²SCAN": 18.1, "LAK": 18.4, "HSE06": 18.6}, {"member": "In:Ga:Zn = 2:1:1, cooled at 10 K/ps", "note": "Over 4 values, with a standard error of about 3.1.", "r²SCAN": 22.6, "LAK": 22.9, "HSE06": 23.2}, {"member": "In:Ga:Zn = 3:1:1, cooled at 10 K/ps", "note": "Over 7 values, with a standard error of about 1.8. In 1, the form relaxes to another structure in HSE06. In 1, the form leaves a lasting rearrangement of the film.", "r²SCAN": 16.1, "LAK": 16.2, "HSE06": 16.4}], "agreement": {"margin": 4.5, "all methods": {"on_each_member's_sign": {"agree": 4, "disagree": 0}, "on_each_pair's_order": {"agree": 1, "disagree": 0, "too_close_to_tell": 5}}, "LAK against r²SCAN": {"on_each_member's_sign": {"agree": 4, "disagree": 0}, "on_each_pair's_order": {"agree": 1, "disagree": 0, "too_close_to_tell": 5}, "mean_difference": 0.25, "mean_absolute_difference_as_percent_of_the_mean_size": 1.3, "mean_absolute_difference_in_changes_between_members_as_percent_of_their_mean_size": null}, "HSE06 against r²SCAN": {"on_each_member's_sign": {"agree": 4, "disagree": 0}, "on_each_pair's_order": {"agree": 1, "disagree": 0, "too_close_to_tell": 5}, "mean_difference": 0.5, "mean_absolute_difference_as_percent_of_the_mean_size": 2.6, "mean_absolute_difference_in_changes_between_members_as_percent_of_their_mean_size": null}}}, {"quantity": "the mean over a film of the size of ⁷¹Ga's C_Q at the nearest metal to an H on metal at charge +2, in MHz", "methods_and_checks": ["Plane-wave PAW DFT in VASP 6.6.1, with the potentials In_d, Ga_d_GW, Zn, O and H, at 450 eV, in a periodic amorphous cell of about 72 metal atoms, made self-consistent at the one k-point (¼, ¼, ¼). Each run begins with a rough one in PBEsol, which in a charged cell gives a BRMIX warning, as it starts from neutral atoms. Every run is a single point at a structure that r²SCAN relaxed in our DFT code, in a cell that a learned potential had quenched. A defect's structure is a minimum from a search about one site. It needn't be the lowest there, nor its charge the stable one. The cell has one defect for about 100 O, and a uniform background cancels any charge. Its O are matched to the perfect film's by the least movement, which also names any vacant site, and a distance from the defect is from the nearest of that site and its H. r²SCAN and LAK are meta-GGAs, and HSE06 is a screened hybrid. A quadrupole coupling, as NMR sees it, is C_Q = eQV_zz/h, where V_zz is the largest principal value in size of the electric field gradient at the nucleus, with the atoms at rest and no spin. η is that tensor's asymmetry, from 0 to 1, and near 1 the sign of C_Q means little. Q is 2.85783 for ²H, −25.58 for ¹⁷O, 772 for ¹¹⁵In, 107 for ⁷¹Ga and 122 for ⁶⁷Zn, in mb (Pyykkö, Mol. Phys. 116, 1328, 2018), the last good to 8%. The cores are frozen, so their polarisation is left out. The atoms described are any H, any hydroxyl's O, the nearest metal to any H on metal and, where electrons are trapped, the nearby metal or pair of metals whose spheres gain most s electrons in r²SCAN. Beside an H, those must also match the metals that hold the electrons in our DFT code. If that leaves no O or no metal, the most changed one is added, which is that within 4 Å whose 1s level the defect moves most, up or down. In, Ga and Zn count as bonded to O within 2.65, 2.35 and 2.5 Å, and to H within 2.45, 2.2 and 2.25, and H to O within 1.3. Against PySCF's r²SCAN with all electrons in 11 small molecules, the gradients at In, Ga and Zn were on average 10 to 12% too small with the usual potentials, and 2 to 4% with semicore ones, which free the next s and p shells. With either they were about 4% too small at O, and 3% too large at H. In four cells of amorphous InGaZnO₄, semicore potentials raised In's by 10%, Ga's by 9% and Zn's by 4%. No value here is corrected for that. In five defects' cells with the usual potentials, a cutoff of 600 eV or four k-points moved an element's in r²SCAN by under 1% on average. No larger cell was tried, and no second code has repeated a film. Against seven measured couplings of Zn, Ga and O in crystalline oxides and hydroxides, r²SCAN's median miss was 20%, which misses our bar of 15%, LAK's 20% and HSE06's 18%. r²SCAN's were 20 to 26% too small at three Ga, 43% at the one Zn, and up to 17% too large at three O. With semicore potentials, which we tried afterwards, its median miss was 18%. We found none at In or H, or in a film. Sites with no such form, which can be most of them, give no value. Two sites that lead to one form count once, and a quantity is over those that have it in all its methods. The methods share their atoms, so they can agree on a difference that is only the sample's scatter."], "members": [{"member": "In:Ga:Zn = 0:1:1, cooled at 10 K/ps", "note": "Over 7 values, with a standard error of about 2.1. In 2, the form leaves a lasting rearrangement of the film.", "r²SCAN": 16.5, "LAK": 16.5, "HSE06": 17.2}, {"member": "In:Ga:Zn = 1:1:1, cooled at 10 K/ps", "note": "Over 6 values, with a standard error of about 2.0. In 1, the form leaves a lasting rearrangement of the film.", "r²SCAN": 15.2, "LAK": 15.2, "HSE06": 15.7}], "agreement": {"margin": 2.9, "all methods": {"on_each_member's_sign": {"agree": 2, "disagree": 0}, "on_each_pair's_order": {"agree": 0, "disagree": 0, "too_close_to_tell": 1}}, "LAK against r²SCAN": {"on_each_member's_sign": {"agree": 2, "disagree": 0}, "on_each_pair's_order": {"agree": 0, "disagree": 0, "too_close_to_tell": 1}, "mean_difference": 0.0, "mean_absolute_difference_as_percent_of_the_mean_size": 0.0, "mean_absolute_difference_in_changes_between_members_as_percent_of_their_mean_size": null}, "HSE06 against r²SCAN": {"on_each_member's_sign": {"agree": 2, "disagree": 0}, "on_each_pair's_order": {"agree": 0, "disagree": 0, "too_close_to_tell": 1}, "mean_difference": 0.6, "mean_absolute_difference_as_percent_of_the_mean_size": 3.8, "mean_absolute_difference_in_changes_between_members_as_percent_of_their_mean_size": null}}}, {"quantity": "the mean over a film of the size of ⁷¹Ga's C_Q at the nearest metal to an H on metal at charge 0, in MHz", "methods_and_checks": ["Plane-wave PAW DFT in VASP 6.6.1, with the potentials In_d, Ga_d_GW, Zn, O and H, at 450 eV, in a periodic amorphous cell of about 72 metal atoms, made self-consistent at the one k-point (¼, ¼, ¼). Each run begins with a rough one in PBEsol, which in a charged cell gives a BRMIX warning, as it starts from neutral atoms. Every run is a single point at a structure that r²SCAN relaxed in our DFT code, in a cell that a learned potential had quenched. A defect's structure is a minimum from a search about one site. It needn't be the lowest there, nor its charge the stable one. The cell has one defect for about 100 O, and a uniform background cancels any charge. Its O are matched to the perfect film's by the least movement, which also names any vacant site, and a distance from the defect is from the nearest of that site and its H. r²SCAN and LAK are meta-GGAs, and HSE06 is a screened hybrid. A quadrupole coupling, as NMR sees it, is C_Q = eQV_zz/h, where V_zz is the largest principal value in size of the electric field gradient at the nucleus, with the atoms at rest and no spin. η is that tensor's asymmetry, from 0 to 1, and near 1 the sign of C_Q means little. Q is 2.85783 for ²H, −25.58 for ¹⁷O, 772 for ¹¹⁵In, 107 for ⁷¹Ga and 122 for ⁶⁷Zn, in mb (Pyykkö, Mol. Phys. 116, 1328, 2018), the last good to 8%. The cores are frozen, so their polarisation is left out. The atoms described are any H, any hydroxyl's O, the nearest metal to any H on metal and, where electrons are trapped, the nearby metal or pair of metals whose spheres gain most s electrons in r²SCAN. Beside an H, those must also match the metals that hold the electrons in our DFT code. If that leaves no O or no metal, the most changed one is added, which is that within 4 Å whose 1s level the defect moves most, up or down. In, Ga and Zn count as bonded to O within 2.65, 2.35 and 2.5 Å, and to H within 2.45, 2.2 and 2.25, and H to O within 1.3. Against PySCF's r²SCAN with all electrons in 11 small molecules, the gradients at In, Ga and Zn were on average 10 to 12% too small with the usual potentials, and 2 to 4% with semicore ones, which free the next s and p shells. With either they were about 4% too small at O, and 3% too large at H. In four cells of amorphous InGaZnO₄, semicore potentials raised In's by 10%, Ga's by 9% and Zn's by 4%. No value here is corrected for that. In five defects' cells with the usual potentials, a cutoff of 600 eV or four k-points moved an element's in r²SCAN by under 1% on average. No larger cell was tried, and no second code has repeated a film. Against seven measured couplings of Zn, Ga and O in crystalline oxides and hydroxides, r²SCAN's median miss was 20%, which misses our bar of 15%, LAK's 20% and HSE06's 18%. r²SCAN's were 20 to 26% too small at three Ga, 43% at the one Zn, and up to 17% too large at three O. With semicore potentials, which we tried afterwards, its median miss was 18%. We found none at In or H, or in a film. Sites with no such form, which can be most of them, give no value. Two sites that lead to one form count once, and a quantity is over those that have it in all its methods. The methods share their atoms, so they can agree on a difference that is only the sample's scatter."], "members": [{"member": "In:Ga:Zn = 0:1:1, cooled at 10 K/ps", "note": "Over 9 values, with a standard error of about 2.4. In 4, the form leaves a lasting rearrangement of the film.", "r²SCAN": 20.0, "LAK": 19.9, "HSE06": 20.5}, {"member": "In:Ga:Zn = 1:1:1, cooled at 10 K/ps", "note": "Over 7 values, with a standard error of about 2.6. In 3, the form leaves a lasting rearrangement of the film.", "r²SCAN": 14.6, "LAK": 14.5, "HSE06": 14.9}, {"member": "In:Ga:Zn = 2:1:1, cooled at 10 K/ps", "note": "Over 4 values, with a standard error of about 2.7. In 2, the form leaves a lasting rearrangement of the film.", "r²SCAN": 24.0, "LAK": 24.1, "HSE06": 24.6}], "agreement": {"margin": 3.8, "all methods": {"on_each_member's_sign": {"agree": 3, "disagree": 0}, "on_each_pair's_order": {"agree": 3, "disagree": 0}}, "LAK against r²SCAN": {"on_each_member's_sign": {"agree": 3, "disagree": 0}, "on_each_pair's_order": {"agree": 3, "disagree": 0}, "mean_difference": -0.0333, "mean_absolute_difference_as_percent_of_the_mean_size": 0.5, "mean_absolute_difference_in_changes_between_members_as_percent_of_their_mean_size": 2.1}, "HSE06 against r²SCAN": {"on_each_member's_sign": {"agree": 3, "disagree": 0}, "on_each_pair's_order": {"agree": 3, "disagree": 0}, "mean_difference": 0.467, "mean_absolute_difference_as_percent_of_the_mean_size": 2.4, "mean_absolute_difference_in_changes_between_members_as_percent_of_their_mean_size": 3.2}}}, {"quantity": "the mean over a film of the size of ¹¹⁵In's C_Q at the nearest metal to an H on metal at charge +2, in MHz", "methods_and_checks": ["Plane-wave PAW DFT in VASP 6.6.1, with the potentials In_d, Ga_d_GW, Zn, O and H, at 450 eV, in a periodic amorphous cell of about 72 metal atoms, made self-consistent at the one k-point (¼, ¼, ¼). Each run begins with a rough one in PBEsol, which in a charged cell gives a BRMIX warning, as it starts from neutral atoms. Every run is a single point at a structure that r²SCAN relaxed in our DFT code, in a cell that a learned potential had quenched. A defect's structure is a minimum from a search about one site. It needn't be the lowest there, nor its charge the stable one. The cell has one defect for about 100 O, and a uniform background cancels any charge. Its O are matched to the perfect film's by the least movement, which also names any vacant site, and a distance from the defect is from the nearest of that site and its H. r²SCAN and LAK are meta-GGAs, and HSE06 is a screened hybrid. A quadrupole coupling, as NMR sees it, is C_Q = eQV_zz/h, where V_zz is the largest principal value in size of the electric field gradient at the nucleus, with the atoms at rest and no spin. η is that tensor's asymmetry, from 0 to 1, and near 1 the sign of C_Q means little. Q is 2.85783 for ²H, −25.58 for ¹⁷O, 772 for ¹¹⁵In, 107 for ⁷¹Ga and 122 for ⁶⁷Zn, in mb (Pyykkö, Mol. Phys. 116, 1328, 2018), the last good to 8%. The cores are frozen, so their polarisation is left out. The atoms described are any H, any hydroxyl's O, the nearest metal to any H on metal and, where electrons are trapped, the nearby metal or pair of metals whose spheres gain most s electrons in r²SCAN. Beside an H, those must also match the metals that hold the electrons in our DFT code. If that leaves no O or no metal, the most changed one is added, which is that within 4 Å whose 1s level the defect moves most, up or down. In, Ga and Zn count as bonded to O within 2.65, 2.35 and 2.5 Å, and to H within 2.45, 2.2 and 2.25, and H to O within 1.3. Against PySCF's r²SCAN with all electrons in 11 small molecules, the gradients at In, Ga and Zn were on average 10 to 12% too small with the usual potentials, and 2 to 4% with semicore ones, which free the next s and p shells. With either they were about 4% too small at O, and 3% too large at H. In four cells of amorphous InGaZnO₄, semicore potentials raised In's by 10%, Ga's by 9% and Zn's by 4%. No value here is corrected for that. In five defects' cells with the usual potentials, a cutoff of 600 eV or four k-points moved an element's in r²SCAN by under 1% on average. No larger cell was tried, and no second code has repeated a film. Against seven measured couplings of Zn, Ga and O in crystalline oxides and hydroxides, r²SCAN's median miss was 20%, which misses our bar of 15%, LAK's 20% and HSE06's 18%. r²SCAN's were 20 to 26% too small at three Ga, 43% at the one Zn, and up to 17% too large at three O. With semicore potentials, which we tried afterwards, its median miss was 18%. We found none at In or H, or in a film. Sites with no such form, which can be most of them, give no value. Two sites that lead to one form count once, and a quantity is over those that have it in all its methods. The methods share their atoms, so they can agree on a difference that is only the sample's scatter."], "members": [{"member": "In:Ga:Zn = 1:1:1, cooled at 10 K/ps", "note": "Over 4 values, with a standard error of about 97. In 1, the form relaxes to another structure in HSE06.", "r²SCAN": 311.0, "LAK": 308.0, "HSE06": 326.0}, {"member": "In:Ga:Zn = 3:1:1, cooled at 10 K/ps", "note": "Over 4 values, with a standard error of about 51.", "r²SCAN": 181.0, "LAK": 180.0, "HSE06": 190.0}, {"member": "In:Ga:Zn = 4:1:1, cooled at 10 K/ps", "note": "Over 6 values, with a standard error of about 36. In 1, the form leaves a lasting rearrangement of the film. In 1, the form relaxes to another structure in HSE06.", "r²SCAN": 179.0, "LAK": 177.0, "HSE06": 189.0}, {"member": "In:Ga:Zn = 10:1:1, cooled at 30 K/ps", "note": "Over 4 values, with a standard error of about 50.", "r²SCAN": 173.0, "LAK": 172.0, "HSE06": 182.0}], "agreement": {"margin": 137.0, "all methods": {"on_each_member's_sign": {"agree": 4, "disagree": 0}, "on_each_pair's_order": {"agree": 0, "disagree": 0, "too_close_to_tell": 6}}, "LAK against r²SCAN": {"on_each_member's_sign": {"agree": 4, "disagree": 0}, "on_each_pair's_order": {"agree": 0, "disagree": 0, "too_close_to_tell": 6}, "mean_difference": -1.75, "mean_absolute_difference_as_percent_of_the_mean_size": 0.8, "mean_absolute_difference_in_changes_between_members_as_percent_of_their_mean_size": null}, "HSE06 against r²SCAN": {"on_each_member's_sign": {"agree": 4, "disagree": 0}, "on_each_pair's_order": {"agree": 1, "disagree": 0, "too_close_to_tell": 5}, "mean_difference": 10.8, "mean_absolute_difference_as_percent_of_the_mean_size": 5.1, "mean_absolute_difference_in_changes_between_members_as_percent_of_their_mean_size": null}}}, {"quantity": "the mean over a film of the size of ¹¹⁵In's C_Q at the nearest metal to an H on metal at charge 0, in MHz", "methods_and_checks": ["Plane-wave PAW DFT in VASP 6.6.1, with the potentials In_d, Ga_d_GW, Zn, O and H, at 450 eV, in a periodic amorphous cell of about 72 metal atoms, made self-consistent at the one k-point (¼, ¼, ¼). Each run begins with a rough one in PBEsol, which in a charged cell gives a BRMIX warning, as it starts from neutral atoms. Every run is a single point at a structure that r²SCAN relaxed in our DFT code, in a cell that a learned potential had quenched. A defect's structure is a minimum from a search about one site. It needn't be the lowest there, nor its charge the stable one. The cell has one defect for about 100 O, and a uniform background cancels any charge. Its O are matched to the perfect film's by the least movement, which also names any vacant site, and a distance from the defect is from the nearest of that site and its H. r²SCAN and LAK are meta-GGAs, and HSE06 is a screened hybrid. A quadrupole coupling, as NMR sees it, is C_Q = eQV_zz/h, where V_zz is the largest principal value in size of the electric field gradient at the nucleus, with the atoms at rest and no spin. η is that tensor's asymmetry, from 0 to 1, and near 1 the sign of C_Q means little. Q is 2.85783 for ²H, −25.58 for ¹⁷O, 772 for ¹¹⁵In, 107 for ⁷¹Ga and 122 for ⁶⁷Zn, in mb (Pyykkö, Mol. Phys. 116, 1328, 2018), the last good to 8%. The cores are frozen, so their polarisation is left out. The atoms described are any H, any hydroxyl's O, the nearest metal to any H on metal and, where electrons are trapped, the nearby metal or pair of metals whose spheres gain most s electrons in r²SCAN. Beside an H, those must also match the metals that hold the electrons in our DFT code. If that leaves no O or no metal, the most changed one is added, which is that within 4 Å whose 1s level the defect moves most, up or down. In, Ga and Zn count as bonded to O within 2.65, 2.35 and 2.5 Å, and to H within 2.45, 2.2 and 2.25, and H to O within 1.3. Against PySCF's r²SCAN with all electrons in 11 small molecules, the gradients at In, Ga and Zn were on average 10 to 12% too small with the usual potentials, and 2 to 4% with semicore ones, which free the next s and p shells. With either they were about 4% too small at O, and 3% too large at H. In four cells of amorphous InGaZnO₄, semicore potentials raised In's by 10%, Ga's by 9% and Zn's by 4%. No value here is corrected for that. In five defects' cells with the usual potentials, a cutoff of 600 eV or four k-points moved an element's in r²SCAN by under 1% on average. No larger cell was tried, and no second code has repeated a film. Against seven measured couplings of Zn, Ga and O in crystalline oxides and hydroxides, r²SCAN's median miss was 20%, which misses our bar of 15%, LAK's 20% and HSE06's 18%. r²SCAN's were 20 to 26% too small at three Ga, 43% at the one Zn, and up to 17% too large at three O. With semicore potentials, which we tried afterwards, its median miss was 18%. We found none at In or H, or in a film. Sites with no such form, which can be most of them, give no value. Two sites that lead to one form count once, and a quantity is over those that have it in all its methods. The methods share their atoms, so they can agree on a difference that is only the sample's scatter."], "members": [{"member": "In:Ga:Zn = 1:1:1, cooled at 10 K/ps", "note": "Over 8 values, with a standard error of about 48. In 4, the form leaves a lasting rearrangement of the film.", "r²SCAN": 343.0, "LAK": 339.0, "HSE06": 358.0}, {"member": "In:Ga:Zn = 2:1:1, cooled at 10 K/ps", "note": "Over 8 values, with a standard error of about 31. In 2, the form leaves a lasting rearrangement of the film.", "r²SCAN": 254.0, "LAK": 252.0, "HSE06": 267.0}, {"member": "In:Ga:Zn = 3:1:1, cooled at 10 K/ps", "note": "Over 6 values, with a standard error of about 39. In 1, the form relaxes to another structure in HSE06.", "r²SCAN": 249.0, "LAK": 247.0, "HSE06": 261.0}, {"member": "In:Ga:Zn = 4:1:1, cooled at 10 K/ps", "note": "Over 10 values, with a standard error of about 21. In 4, the form leaves a lasting rearrangement of the film.", "r²SCAN": 225.0, "LAK": 223.0, "HSE06": 235.0}, {"member": "In:Ga:Zn = 10:1:1, cooled at 30 K/ps", "note": "Over 10 values, with a standard error of about 31. In 2, the form leaves a lasting rearrangement of the film.", "r²SCAN": 212.0, "LAK": 210.0, "HSE06": 221.0}], "agreement": {"margin": 68.0, "all methods": {"on_each_member's_sign": {"agree": 5, "disagree": 0}, "on_each_pair's_order": {"agree": 4, "disagree": 0, "too_close_to_tell": 6}}, "LAK against r²SCAN": {"on_each_member's_sign": {"agree": 5, "disagree": 0}, "on_each_pair's_order": {"agree": 4, "disagree": 0, "too_close_to_tell": 6}, "mean_difference": -2.4, "mean_absolute_difference_as_percent_of_the_mean_size": 0.9, "mean_absolute_difference_in_changes_between_members_as_percent_of_their_mean_size": null}, "HSE06 against r²SCAN": {"on_each_member's_sign": {"agree": 5, "disagree": 0}, "on_each_pair's_order": {"agree": 4, "disagree": 0, "too_close_to_tell": 6}, "mean_difference": 11.8, "mean_absolute_difference_as_percent_of_the_mean_size": 4.6, "mean_absolute_difference_in_changes_between_members_as_percent_of_their_mean_size": null}}}]}